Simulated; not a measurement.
{"film": "Ir", "face": "Ir(111)", "precursor": "Ir(acac)3", "co_reactants": ["O3"], "abbreviations": {"Hacac": "acetylacetone (enol), C5H8O2", "acac": "acetylacetonate, C5H7O2"}, "about": "A calculated cycle of thermal atomic layer deposition (ALD), in growth on one face of the film itself, so it says nothing of nucleation on another material. Its values are calculated, and use a measurement only where they say so. The precursor and the process may never have been tried, and volatility wasn't calculated. * marks an adsorbed species, (g) a gas and (s) a solid. Formulas show which atoms are joined, and no multiple bonds.", "caveat": "In rev-vdW-DF2's tests of this slab with Cl, CO and an adatom, a finer k-mesh than the energies' moved an energy of adsorption by up to 0.02 eV (1.0%), a wider cell (where the site was the same) by 0.05 eV (2.3%), and more held layers by 0.06 eV (2.9%), where the percentages are of those energies' mean size.", "series": ["Thermal ALD on Ir(111) with O3, in which the metal's precursor changes", "Thermal ALD on Ir(111) from Ir(acac)3, in which the co-reactant changes", "Thermal ALD from Ir(acac)3 and O3, in which the film or its face changes"], "conditions": "Ir(acac)3 at 10 Pa for 2 s, then O3 at 100 Pa for 10 s, each followed by 5 s in vacuum.", "method": {"slab": "The slab was cut from the crystal at rev-vdW-DF2's lattice (a = 3.859 Å), and is 11.1 Å thick, with its lowest 67% of atoms held.", "dft": "Plane-wave PAW DFT in our DFT code. Each adsorbed fragment and each step was calculated alone on a slab about 11 to 14 Å wide. Learned potentials proposed poses and paths, and rev-vdW-DF2 gave the structures and the adsorbates' harmonic vibrations. r²SCAN+rVV10, optB88-vdW and RPBE are single points on those. optB88-vdW is close kin to rev-vdW-DF2, so their agreement shows little. RPBE has no dispersion, and can leave a molecule unbound on those structures, which acts as a false barrier to its landing, so its kinetics means little for bulky precursors.", "network": "The steps were listed by rule: the loss of each ligand, the scissions of small fragments, chosen transfers of H and of ligands, and the ways to volatile products. A step outside that list may be faster. A metal complex or silane that any of our cycles doses is taken only in the pose in which it lands, even where a step makes it on the face. Some have a form that is lower by 0.2 to about 2 eV, so such a step can be far too slow. A larger ligand breaks down only by the one or two routes that a rough search with the learned potential PET-MAD found easiest, and takes H in one order. That choice matters: for one Ru precursor, adding other cycles' carbon fragments cut the growth 7 to 600 times, and the precursor's own deposition thousands of times.", "rates": "Harmonic transition-state theory, on the adsorbates' own modes less a saddle's lowest, with those under 50 cm⁻¹ raised to that, and ideal gases with their full entropy. There's no tunnelling, and equivalent paths count once. Diffusion and a molecule's landing in its adsorbed state are assumed to have no barrier. An atom joins or leaves a solid, with no barrier, as a bare adatom. On a flat face a lone one usually lies well above the solid, so the last ligand may leave more easily at a real step or island. A metal atom can also do so with one of the face's O, as at a kink, and in a further run with one halogen. Either can give etching, which may or may not be real. Where DFT's layers of a compound film's own elements, or of Al or Zn, gather into islands, atoms also pass straight between those and the solids, which can speed etching as well as growth, though a step's values are a lone adatom's. Other atoms first have to leave theirs.", "simulation": "Our own mean-field rate equations, with 15 sites a nm² and nothing fitted to measurements, ran from the clean face for up to 100 cycles. Residues can go on building up for thousands, so even a growth that isn't marked as still changing may later fall, or stop. By-products never return, one with a metal, Si or B but no C or H leaves no faster than its vapour pressure in that functional allows (where it isn't also a reactant, and the calculated solids and 100 Pa of O2 can make it up; RPBE's is often many powers of ten above the others', and can give false etching), and the face keeps its structure. In a cycle, residues stay on top and block the face, and a solid that their chemical potentials favour is only noted. The precursor was also run by itself, on the steps that all its cycles on this face share, and once more with its metal's carbides, nitrides, oxides and phosphides free to grow and one atomic layer of the film within reach. Any carbon of its own can also become graphite, with no barrier, in a third such run, and in no other. In those three its own O, and its N except on a nitride, are crowded as its other fragments are. No other solid has a surface of its own, so the model can miss the growth of an oxide that ends a real window. The cycles ended sooner only where they repeated exactly, or were very slow to integrate. Any others are marked as still changing if their deposit varied by over 5% plus 0.005 atoms a nm² in the last 30, unless they swing. A swing's mean can depend on the time steps. Bare foreign adatoms that are under 1e-20 a site name no solid, unless the face also holds islands of them, or bare carbon chains.", "crowding": "A fragment's binding weakens as in DFT's layers of it, or of one with the same two or more atoms other than H, and steeply beyond the densest, which a small cell can make too sharp for a large ligand. Any other, and NH3, is raised by the layer's spreading pressure times its van der Waals footprint, and if it's volatile by at most its binding. Any attraction in DFT's layers is left out, unless single atoms gather into islands. A gas with a calculated vapour pressure counts as volatile above 1e-4 Pa, a sharp switch that can itself start or stop the growth. Only this cycle's own layers lend their curves, so another cycle on this face may crowd the same fragment differently. A molecule that may lie on top of the layer takes almost no room, so one that evaporates slowly can pile up past a layer. A metal complex's saddle is raised as its reactants are, and any other by the mean of its two sides. There are no hydrogen bonds between unlike species, so NH3 and H2O are hindered too much. In 5678 of our rev-vdW-DF2 calculations of a fragment or a saddle in a layer of another, made after this rule was chosen, the mean rise was 0.52 eV, and 0.80 eV by this rule, whose mean error was 0.50 eV (77% of the rises' mean size). 40% of those layers were of O, CO, Cl or F, and 75% on pure metals. A full layer can jam, since a step's products need their whole size in it, which can give a false lack of growth. Growth can be very sensitive to those sizes: making one residue 7% smaller cut one cycle's a hundredfold, and giving fragments that differ only in H their own sizes, in place of one, moved some onsets by over 200 K, in several functionals alike. The model also assumes that H crowds only H, that bare metal atoms crowd only each other, that a co-reactant's own O, N, halogen, Si, B, Al or Zn species crowd only each other (but for O beside a halide or oxide precursor), and that all the rest crowd each other. In DFT's layers those groups do crowd each other. The assumption stands in for a real layer's defects and for reactions on top of it, so the groups' amounts can add up to more than a real face holds. One further run has a single group. Where a layer was calculated in two cells, and its lone fragment binds more strongly in the wider one than in the narrower, that gain is left out, as is any smaller repulsion."}, "checks_against_measurements": ["This model missed our pass mark against published processes (70% of each outcome right, and temperatures within 50 K, better than guessing their median and 75% in order). So did an earlier version, whose cases guided its changes. It ran at its own doses, on flat faces, and is fitted to no case, but wasn't built blind to any. Growth counted, self-limited or not, at any temperature that the paper tried, unless one foreign solid stayed favoured. The figures are rev-vdW-DF2's. Its new cases are too few for a pass. Of 6 processes that grew the metal, it grew it in 3, but all of those are just old cases with one more dose. In 6 that grew an oxide or a nitride, it grew no metal, but nothing else either. For 7 precursors, its temperatures of decomposition were a mean 219 K from the published ones (42% of the absolute temperature; +162 K with its sign), or 120 K (23%; +40 K) if their carbon can become graphite, against 85 K for guessing their median. Many of the published ones are only upper bounds, and one is disputed. On the old cases, which are no test of the changes, it grew the metal in 19 of the 24 that did (RPBE in 4, and rev-vdW-DF2 in 2 if every adsorbate crowds every other), and wrongly in 3 of the 11 that didn't. It was off by 78 K (16%; +58 K) in 18 lowest reported temperatures of growth, against 47 K for guessing, and by 267 K (50%; +255 K) in 8 of decomposition, or 126 K (24%; +37 K) with graphite, against 86 K. Temperatures outside 50 to 650 °C count as those ends, and without graphite 9 of the 15 precursors didn't decompose below 650 °C. Most of the processes that grew the metal burn the ligands of Ru, Rh or Ir, and none confirms the model's growth from a chloride, or of a silicide or an aluminide.", "Against the tabulated enthalpies of 26 whole reactions of 12 precursors (halides, carbonyls and RuO₄), for each molecule of precursor, the mean absolute error was 1.57 eV (47% of the mean size) in rev-vdW-DF2, 1.59 (47%) in r²SCAN+rVV10, 1.94 (57%) in optB88-vdW and 1.76 (52%) in RPBE. Every one was too far uphill in every method, so the methods' spread doesn't show this error. VASP repeated three of them in all but RPBE, and was a further 0.05 to 0.36 eV uphill (2% to 13% of the error). In rev-vdW-DF2, 93 differences between them of over 0.3 eV (5.1 on average) were 15% off, and 95% had the right sign. So rev-vdW-DF2 missed our pass mark (0.5 eV and 15%). For 3 that burn two precursors' ligands, the mean absolute error was 5.53 eV (8.9% of the mean size) in rev-vdW-DF2, 4.46 (7.1%) in r²SCAN+rVV10, 5.67 (9.1%) in optB88-vdW and 4.88 (7.8%) in RPBE. So rev-vdW-DF2 missed our pass mark (the same).", "Against 15 barriers of small molecules on Ru, Rh, Ir and NiAl, derived from measurements (three are those of functionals that match molecular beams, one of them RPBE), the mean absolute error was 0.41 eV (46% of the mean size) in rev-vdW-DF2, 0.50 (55%) in r²SCAN+rVV10, 0.35 (39%) in optB88-vdW and 0.16 (18%) in RPBE. On average rev-vdW-DF2 put the 7 from the gas 0.56 eV (77%) too low, the 5 splittings on the surface 0.29 eV (31%) too low and the 3 recombinations 0.28 eV (22%) too high. In rev-vdW-DF2, 29 differences between them of over 0.2 eV (0.87 on average) were 58% off, and 86% had the right sign. So rev-vdW-DF2 missed our pass mark (0.2 eV and 25%, with differences under 50% off and 85% right in sign). RPBE met it. Trends between faces are barely tested. No measured case had a halogen, a precursor or a large ligand, or was on Mo or a silicide.", "Against 9 binding energies of H, O and small molecules on Ru, Rh and Ir, derived from measurements, the mean absolute error was 0.33 eV (29% of the mean size) in rev-vdW-DF2, 0.49 (43%) in r²SCAN+rVV10, 0.33 (29%) in optB88-vdW and 0.29 (25%) in RPBE. In rev-vdW-DF2, all of them were too strong. RPBE's error is mostly that of NH₃ and two alkanes, which it binds too weakly or not at all. In rev-vdW-DF2, 7 differences between them of over 0.2 eV (0.61 on average) were 25% off, and 100% had the right sign. So rev-vdW-DF2 missed our pass mark (0.2 eV and 25%, with differences under 50% off and 85% right in sign). Trends between faces are barely tested. No measured case had a halogen, a precursor or a large ligand, or was on Mo or a compound."], "this_network": {"fragments": 61, "steps": {"with a saddle": 118, "with no saddle on their lowest proposed path": 1, "with an estimated top": 4, "left out for want of a value": 1}, "layers": 11, "left_out": ["CH3CH* + O* → CH3C* + OH*"]}, "how_steps_are_given": "Each functional's list is the reaction energy and the barrier (electronic, in eV), and log10 of the rate constant per second at 200, 300 and 400 °C. All are for the bare face, and count from reactants that lie apart, so crowding changes them. A rate is the constant times each reactant's coverage, and a landing's is for one site at its dose's pressure. The bonds and the prefactor are rev-vdW-DF2's, and the prefactor goes with the electronic barrier at 300 °C. The lists of fastest steps rank only scissions, chosen transfers and desorption, and not additions or most other reverse steps, which may be faster.", "cycle": {"simulation": "rev-vdW-DF2's at 275 °C", "outcome": "self-limited growth", "its last cycle's balance for each Ir atom, to two figures, without traces but with side reactions, which an endless supply of gas can make huge": "Ir(acac)3(g) + 1.7e+06 O3(g) → Ir(s) + 15 CO2(g) + 0.11 CO(g) + 4.4 H2(g) + 2.5e+06 O2(g) + 6.2 H2O(g)", "route": "One closed route along that cycle's net flows, for one unit of Ir. Others run beside it, so its net reaction needn't be the balance.", "net": {"reaction": "Ir(acac)3(g) + 69/2 O3(g) → Ir(s) + 15 CO2(g) + 69/2 O2(g) + 21/2 H2O(g)", "electronic energy, and free energy at 200, 300 and 400 °C with each gas at 1 bar, in eV": {"rev-vdW-DF2": [-116.49, -133.1, -136.64, -140.1], "r²SCAN+rVV10": [-132.42, -149.04, -152.58, -156.03], "optB88-vdW": [-117.93, -134.55, -138.09, -141.55], "RPBE": [-122.44, -139.06, -142.6, -146.06]}, "agreement": "The functionals agree on the sign at 300 °C, where they differ by up to 15.94 eV, or 11% of its mean size.", "by_other_methods": {"about": "Enthalpy at 298 K, partly from measurement. The gases and the solid's free atoms are in each method, in Gaussians, with rev-vdW-DF2's vibrations. The atoms condense by their elements' measured enthalpies of sublimation (CRC Handbook, 2000), and a compound forms from its elements in rev-vdW-DF2. It has no spin–orbit coupling, whose lowering of a heavy atom would put deposition further downhill. No rate or simulation uses it. Against the tabulated enthalpies of 12 reductions of gaseous halides and oxides by H₂, the mean absolute error was 0.46 eV (20% of the mean size) in ωB97M-V, 0.55 (23%) in ωB97M(2) and 0.35 (15%) in CCSD(T). So ωB97M-V missed our pass mark (0.5 eV and 15%). On the 26 reactions by which the slabs' methods were checked, the mean absolute error was 0.72 eV (21% of the mean size) in ωB97M-V, 0.85 (25%) in ωB97M(2) and 0.32 (9.4%) in CCSD(T). On the 3 that burn ligands, the mean absolute error was 1.68 eV (2.7% of the mean size) in ωB97M-V, 1.68 (2.7%) in ωB97M(2) and 0.32 (2.1%) in CCSD(T) (on the 1 that gave a value). No scored case had Rh or Ir.", "enthalpy_at_25_°C_eV": {"ωB97M-V": -139.85, "ωB97M(2)": -138.37}}}, "doses": [{"dose": "Ir(acac)3", "sum": "Ir(acac)3(g) + 27/2 O* → Ir(s) + 6 CO2(g) + 15/2 H2O(g) + 6 CH* + 3 C*", "steps": [{"step": "Ir(acac)3(g) → Ir(acac)3*", "rev-vdW-DF2": [-2.22, 0.0, 3.6, 3.5, 3.5], "r²SCAN+rVV10": [-3.06, 0.0, 3.6, 3.5, 3.5], "optB88-vdW": [-2.22, 0.0, 3.6, 3.5, 3.5], "RPBE": [1.53, 1.53, -22.2, -19.4, -17.3]}, {"step": "Ir(acac)3* → Ir(CH3C(O)CC(CH3)O)(acac)2* + H*", "rev-vdW-DF2": [-0.91, 0.5, 9.5, 10.2, 10.7], "r²SCAN+rVV10": [-1.14, 0.5, 9.6, 10.3, 10.8], "optB88-vdW": [-0.9, 0.57, 8.8, 9.6, 10.2], "RPBE": [0.07, 0.55, 9.0, 9.8, 10.4], "bonds_at_the_saddle": "C–H 1.54 Å", "log10_prefactor": 14.6}, {"step": "Ir(CH3C(O)CC(CH3)O)(acac)2* → Ir(acac)2* + CH3C(O)CC(CH3)O*", "rev-vdW-DF2": [-0.49, 0.66, 6.4, 7.6, 8.5], "r²SCAN+rVV10": [-0.49, 0.75, 5.4, 6.8, 7.8], "optB88-vdW": [-0.45, 0.67, 6.3, 7.6, 8.4], "RPBE": [-1.0, 0.49, 8.2, 9.1, 9.8], "bonds_at_the_saddle": "Ir–O 3.27 Å", "log10_prefactor": 13.4}, {"step": "Ir(acac)2* → Ir(CH3C(O)CC(CH3)O)(acac)* + H*", "rev-vdW-DF2": [-0.8, 0.57, 8.1, 8.8, 9.3], "r²SCAN+rVV10": [-0.83, 0.56, 8.3, 8.9, 9.4], "optB88-vdW": [-0.54, 0.87, 5.0, 6.2, 7.1], "RPBE": [-0.56, 1.08, 2.8, 4.4, 5.5], "bonds_at_the_saddle": "C–H 1.50 Å", "log10_prefactor": 13.9}, {"step": "Ir(CH3C(O)CC(CH3)O)(acac)* → Ir(acac)* + CH3C(O)CC(CH3)O*", "rev-vdW-DF2": [0.24, 0.96, 4.0, 5.8, 7.1], "r²SCAN+rVV10": [0.2, 0.96, 4.0, 5.8, 7.1], "optB88-vdW": [0.21, 0.89, 4.7, 6.5, 7.6], "RPBE": [-0.28, 0.7, 6.8, 8.2, 9.1], "bonds_at_the_saddle": "Ir–O 2.69 Å", "log10_prefactor": 14.3}, {"step": "CH3C(O)CC(CH3)O* → CH3C(C)O* + CH3CO*", "times": "3", "rev-vdW-DF2": [-0.19, 0.73, 5.0, 6.3, 7.1], "r²SCAN+rVV10": [-0.17, 0.74, 4.9, 6.2, 7.1], "optB88-vdW": [-0.17, 0.83, 4.0, 5.4, 6.4], "RPBE": [-0.48, 0.88, 3.5, 5.0, 6.0], "bonds_at_the_saddle": "C–C 1.90 Å", "log10_prefactor": 12.7}, {"step": "CH3C(C)O* → CH3CO* + C*", "times": "3", "rev-vdW-DF2": [-0.16, 0.63, 5.1, 6.3, 7.0], "r²SCAN+rVV10": [-0.36, 0.52, 6.3, 7.2, 7.8], "optB88-vdW": [-0.11, 0.71, 4.3, 5.6, 6.5], "RPBE": [0.12, 0.95, 1.7, 3.4, 4.6], "bonds_at_the_saddle": "C–C 1.96 Å", "log10_prefactor": 11.8}, {"step": "Ir(acac)* + O* → IrO(acac)*", "rev-vdW-DF2": [0.09, 0.68, 6.9, 8.2, 9.2], "r²SCAN+rVV10": [0.17, 0.87, 4.8, 6.5, 7.7], "optB88-vdW": [-0.02, 0.58, 7.8, 9.0, 9.9], "RPBE": [-0.37, 0.0, 13.0, 13.1, 13.1], "bonds_at_the_saddle": "Ir–O 2.52 Å", "log10_prefactor": 14.2}, {"step": "IrO(acac)* → IrO* + acac*", "note": "Its top is the highest of several saddles.", "rev-vdW-DF2": [-0.57, 0.53, 7.4, 8.3, 9.0], "r²SCAN+rVV10": [-0.61, 0.53, 7.4, 8.3, 9.0], "optB88-vdW": [-0.43, 0.56, 7.0, 8.0, 8.7], "RPBE": [-0.21, 0.91, 3.4, 5.0, 6.2], "bonds_at_the_saddle": "Ir–O 2.07 Å", "log10_prefactor": 13.0}, {"step": "acac* → CH3C(O)CC(CH3)O* + H*", "rev-vdW-DF2": [-0.39, 0.5, 9.4, 10.2, 10.7], "r²SCAN+rVV10": [-0.48, 0.52, 9.2, 10.0, 10.5], "optB88-vdW": [-0.36, 0.51, 9.2, 10.0, 10.6], "RPBE": [-0.46, 0.32, 11.2, 11.7, 12.0], "bonds_at_the_saddle": "C–H 1.48 Å", "log10_prefactor": 14.5}, {"step": "IrO* → Ir(s) + O*, as at a kink, with no saddle by assumption", "reaction_energy_eV": {"rev-vdW-DF2": -0.83, "r²SCAN+rVV10": -0.92, "optB88-vdW": -0.75, "RPBE": -0.41}}, {"step": "CH3CO* + O* → CH3C(O)O*", "times": "6", "rev-vdW-DF2": [-0.36, 1.0, 1.7, 3.5, 4.8], "r²SCAN+rVV10": [-0.37, 1.04, 1.3, 3.2, 4.6], "optB88-vdW": [-0.38, 1.03, 1.4, 3.3, 4.6], "RPBE": [-0.57, 1.1, 0.6, 2.7, 4.1], "bonds_at_the_saddle": "C–O 1.69 Å", "log10_prefactor": 12.4}, {"step": "CH3C(O)O* → CH2C(O)O* + H*", "times": "6", "rev-vdW-DF2": [0.4, 1.3, -0.1, 2.1, 3.6], "r²SCAN+rVV10": [0.25, 1.21, 0.9, 2.9, 4.3], "optB88-vdW": [0.49, 1.42, -1.4, 1.0, 2.7], "RPBE": [0.81, 1.68, -4.1, -1.3, 0.8], "bonds_at_the_saddle": "C–H 1.44 Å", "log10_prefactor": 13.5}, {"step": "CH2C(O)O* → CHC(O)O* + H*", "times": "6", "rev-vdW-DF2": [0.13, 0.65, 7.8, 8.9, 9.6], "r²SCAN+rVV10": [0.24, 0.77, 6.6, 7.9, 8.8], "optB88-vdW": [0.16, 0.71, 7.3, 8.4, 9.2], "RPBE": [-0.07, 0.45, 10.0, 10.6, 11.1], "bonds_at_the_saddle": "C–H 1.48 Å", "log10_prefactor": 14.6}, {"step": "CHC(O)O* → CO2* + CH*", "times": "6", "rev-vdW-DF2": [-0.68, 0.59, 7.8, 8.8, 9.5], "r²SCAN+rVV10": [-0.68, 0.59, 7.8, 8.8, 9.6], "optB88-vdW": [-0.7, 0.65, 7.2, 8.3, 9.1], "RPBE": [-1.05, 0.65, 7.1, 8.3, 9.1], "bonds_at_the_saddle": "C–C 1.86 Å", "log10_prefactor": 14.0}, {"step": "CO2* → CO2(g)", "times": "6", "rev-vdW-DF2": [0.17, 0.17, 12.3, 12.5, 12.6], "r²SCAN+rVV10": [0.26, 0.26, 11.4, 11.7, 11.9], "optB88-vdW": [0.22, 0.22, 11.8, 12.0, 12.2], "RPBE": [-0.1, 0.0, 13.0, 13.1, 13.1], "log10_prefactor": 14.0}, {"step": "H* + O* → OH*", "times": "15", "rev-vdW-DF2": [0.26, 1.18, 1.0, 3.1, 4.6], "r²SCAN+rVV10": [0.29, 1.33, -0.6, 1.8, 3.5], "optB88-vdW": [0.25, 1.21, 0.7, 2.9, 4.4], "RPBE": [0.2, 1.17, 1.1, 3.2, 4.7], "bonds_at_the_saddle": "O–H 1.43 Å", "log10_prefactor": 13.5}, {"step": "2 OH* → H2O* + O*", "times": "15/2", "rev-vdW-DF2": [-0.49, 0.0, 13.0, 13.1, 13.1], "r²SCAN+rVV10": [-0.47, 0.0, 13.0, 13.1, 13.1], "optB88-vdW": [-0.48, 0.0, 13.0, 13.1, 13.1], "RPBE": [-0.58, 0.0, 13.0, 13.1, 13.1], "bonds_at_the_saddle": "O–H 1.23 Å, H–O 1.20 Å", "log10_prefactor": 13.1}, {"step": "H2O* → H2O(g)", "times": "15/2", "rev-vdW-DF2": [0.53, 0.53, 10.0, 10.8, 11.3], "r²SCAN+rVV10": [0.7, 0.7, 8.2, 9.3, 10.1], "optB88-vdW": [0.52, 0.52, 10.1, 10.9, 11.4], "RPBE": [0.08, 0.08, 13.0, 13.1, 13.1], "log10_prefactor": 15.5}]}, {"dose": "O3", "sum": "69/2 O3(g) + 6 CH* + 3 C* → 9 CO2(g) + 69/2 O2(g) + 3 H2O(g) + 27/2 O*", "steps": [{"step": "O3(g) → O3*", "times": "69/2", "rev-vdW-DF2": [-2.67, 0.0, 5.1, 5.0, 5.0], "r²SCAN+rVV10": [-3.07, 0.0, 5.1, 5.0, 5.0], "optB88-vdW": [-2.73, 0.0, 5.1, 5.0, 5.0], "RPBE": [-1.75, 0.0, 5.1, 5.0, 5.0]}, {"step": "O3* → O2* + O*, with no saddle by assumption", "times": "69/2", "note": "Many starts of O3* fell apart as they relaxed on the learned potential PET-MAD, so the simulation lets it split and rejoin with no saddle, beside any path that has one. DFT didn't test that.", "reaction_energy_eV": {"rev-vdW-DF2": -2.21, "r²SCAN+rVV10": -2.34, "optB88-vdW": -2.23, "RPBE": -2.12}}, {"step": "O2* → O2(g)", "times": "69/2", "rev-vdW-DF2": [1.59, 1.59, 0.3, 3.2, 5.1], "r²SCAN+rVV10": [1.55, 1.55, 0.8, 3.6, 5.5], "optB88-vdW": [1.61, 1.61, 0.2, 3.0, 5.0], "RPBE": [0.87, 0.87, 8.0, 9.5, 10.5], "log10_prefactor": 17.2}, {"step": "CH* + O* → HCO*", "times": "9", "rev-vdW-DF2": [0.29, 1.7, -4.9, -1.7, 0.5], "r²SCAN+rVV10": [0.35, 1.84, -6.3, -2.9, -0.5], "optB88-vdW": [0.21, 1.69, -4.7, -1.6, 0.6], "RPBE": [0.12, 1.67, -4.5, -1.4, 0.8], "bonds_at_the_saddle": "C–O 1.88 Å", "log10_prefactor": 13.2}, {"step": "HCO* → CO* + H*", "times": "9", "rev-vdW-DF2": [-1.07, 0.51, 8.8, 9.6, 10.2], "r²SCAN+rVV10": [-1.16, 0.61, 7.7, 8.8, 9.5], "optB88-vdW": [-1.07, 0.5, 8.9, 9.7, 10.3], "RPBE": [-1.24, 0.36, 10.4, 10.9, 11.3], "bonds_at_the_saddle": "C–H 1.18 Å", "log10_prefactor": 14.1}, {"step": "CO* + O* → CO2*", "times": "9", "rev-vdW-DF2": [0.8, 1.28, -0.9, 1.5, 3.2], "r²SCAN+rVV10": [0.99, 1.42, -2.3, 0.4, 2.2], "optB88-vdW": [0.75, 1.3, -1.0, 1.4, 3.0], "RPBE": [0.36, 1.35, -1.5, 1.0, 2.7], "bonds_at_the_saddle": "O–C 1.76 Å", "log10_prefactor": 12.8}, {"step": "CO2* → CO2(g)", "times": "9", "values": "as above"}, {"step": "C* + H* → CH*", "times": "3", "rev-vdW-DF2": [-0.47, 0.63, 6.5, 7.6, 8.4], "r²SCAN+rVV10": [-0.37, 0.68, 6.0, 7.2, 8.1], "optB88-vdW": [-0.5, 0.66, 6.2, 7.3, 8.2], "RPBE": [-0.54, 0.62, 6.6, 7.7, 8.5], "bonds_at_the_saddle": "C–H 1.53 Å", "log10_prefactor": 13.2}, {"step": "H* + O* → OH*", "times": "3", "values": "as above"}, {"step": "OH* + H* → H2O*", "times": "3", "rev-vdW-DF2": [-0.23, 0.56, 7.7, 8.6, 9.3], "r²SCAN+rVV10": [-0.18, 0.68, 6.4, 7.5, 8.4], "optB88-vdW": [-0.23, 0.57, 7.5, 8.5, 9.2], "RPBE": [-0.38, 0.49, 8.4, 9.3, 9.8], "bonds_at_the_saddle": "O–H 1.48 Å", "log10_prefactor": 13.6}, {"step": "H2O* → H2O(g)", "times": "3", "values": "as above"}]}]}, "competing_reactions": {"fastest_steps_of_each_reactant_and_ligand": {"Ir(acac)3*": [{"step": "Ir(acac)3* → Ir(CH3C(O)CC(CH3)O)(acac)2* + H*", "values": "as above"}, {"step": "Ir(acac)3* → Ir(acac)3(g)", "rev-vdW-DF2": [2.22, 2.22, -1.2, 3.0, 5.9], "r²SCAN+rVV10": [3.06, 3.06, -10.1, -4.4, -0.3], "optB88-vdW": [2.22, 2.22, -1.2, 3.0, 5.9], "RPBE": [-1.53, 0.0, 13.0, 13.1, 13.1], "log10_prefactor": 22.5}, {"step": "Ir(acac)3* + O* → Ir(CH3C(O)CC(CH3)O)(acac)2* + OH*", "rev-vdW-DF2": [-0.65, 1.43, -0.5, 2.1, 3.8], "r²SCAN+rVV10": [-0.84, 1.59, -2.2, 0.6, 2.6], "optB88-vdW": [-0.65, 1.37, 0.1, 2.5, 4.2], "RPBE": [0.27, 1.17, 2.3, 4.3, 5.7], "bonds_at_the_saddle": "C–H 1.41 Å, H–O 1.22 Å", "log10_prefactor": 14.6}], "O3*": [{"step": "O3* → O2* + O*", "note": "Its lowest proposed path had no saddle. Any further barrier is the height of a pose on that path over the lowest one.", "rev-vdW-DF2": [-2.21, 0.0, 12.6, 12.5, 12.5], "r²SCAN+rVV10": [-2.34, 0.0, 12.9, 12.9, 12.8], "optB88-vdW": [-2.23, 0.0, 12.8, 12.8, 12.7], "RPBE": [-2.12, 0.04, 12.0, 12.1, 12.1], "log10_prefactor": 12.5}, {"step": "O3* → O3(g)", "rev-vdW-DF2": [2.67, 2.67, -11.4, -6.6, -3.2], "r²SCAN+rVV10": [3.07, 3.07, -15.6, -10.0, -6.2], "optB88-vdW": [2.73, 2.73, -12.0, -7.1, -3.6], "RPBE": [1.75, 1.75, -1.5, 1.6, 3.7], "log10_prefactor": 16.9}], "acac*": [{"step": "acac* → CH3C(O)CC(CH3)O* + H*", "values": "as above"}, {"step": "acac* → CH3C(CH)O* + CH3CO*", "rev-vdW-DF2": [-0.71, 0.39, 9.1, 9.8, 10.3], "r²SCAN+rVV10": [-0.8, 0.41, 9.0, 9.7, 10.2], "optB88-vdW": [-0.7, 0.37, 9.3, 10.0, 10.4], "RPBE": [-0.94, 0.36, 9.5, 10.1, 10.6], "bonds_at_the_saddle": "C–C 2.10 Å", "log10_prefactor": 13.2}, {"step": "acac* + O* → CH3C(O)CC(CH3)O* + OH*", "rev-vdW-DF2": [-0.13, 0.83, 5.7, 7.0, 8.0], "r²SCAN+rVV10": [-0.19, 0.88, 5.2, 6.6, 7.7], "optB88-vdW": [-0.11, 0.83, 5.6, 7.0, 8.0], "RPBE": [-0.26, 0.64, 7.7, 8.8, 9.5], "bonds_at_the_saddle": "C–H 1.28 Å, H–O 1.40 Å", "log10_prefactor": 14.4}]}, "the_precursor_alone": {"about": "One dose and purge of the precursor on the clean face at 400 °C, in rev-vdW-DF2's simulation.", "gases_given_off_less_taken_up_per_nm2": {"H2(g)": 4.9, "CO(g)": 2.9, "Ir(acac)3(g)": -0.48}, "left_on_each_nm2": {"C*": 4.0, "CH*": 0.16}, "one_of_its_routes": "Ir(acac)3(g) → Ir(s) + 6 CO(g) + 21/2 H2(g) + 9 C*", "steps": [{"step": "Ir(acac)3(g) → Ir(acac)3*", "values": "as above"}, {"step": "Ir(acac)3* → Ir(CH3C(O)CC(CH3)O)(acac)2* + H*", "values": "as above"}, {"step": "Ir(CH3C(O)CC(CH3)O)(acac)2* → Ir(acac)2* + CH3C(O)CC(CH3)O*", "values": "as above"}, {"step": "Ir(acac)2* → Ir(CH3C(O)CC(CH3)O)(acac)* + H*", "values": "as above"}, {"step": "Ir(CH3C(O)CC(CH3)O)(acac)* → Ir(acac)* + CH3C(O)CC(CH3)O*", "values": "as above"}, {"step": "Ir(acac)* → Ir(CH3C(O)CC(CH3)O)* + H*", "rev-vdW-DF2": [-0.18, 0.9, 5.1, 6.5, 7.6], "r²SCAN+rVV10": [-0.25, 0.91, 4.9, 6.4, 7.5], "optB88-vdW": [-0.1, 0.95, 4.4, 6.0, 7.2], "RPBE": [0.08, 1.09, 3.0, 4.9, 6.1], "bonds_at_the_saddle": "C–H 1.50 Å", "log10_prefactor": 14.4}, {"step": "Ir(CH3C(O)CC(CH3)O)* → Ir* + CH3C(O)CC(CH3)O*", "rev-vdW-DF2": [0.32, 0.93, 3.7, 5.5, 6.7], "r²SCAN+rVV10": [0.33, 0.97, 3.3, 5.1, 6.4], "optB88-vdW": [0.27, 0.83, 4.8, 6.3, 7.4], "RPBE": [0.18, 0.78, 5.3, 6.7, 7.8], "bonds_at_the_saddle": "Ir–O 2.68 Å", "log10_prefactor": 13.6}, {"step": "CH3C(O)CC(CH3)O* → CH3C(C)O* + CH3CO*", "times": "3", "values": "as above"}, {"step": "CH3C(C)O* → CH3CO* + C*", "times": "3", "values": "as above"}, {"step": "CH3CO* → CH2CO* + H*", "times": "6", "rev-vdW-DF2": [0.23, 0.95, 3.2, 4.7, 5.8], "r²SCAN+rVV10": [0.11, 0.88, 3.9, 5.4, 6.4], "optB88-vdW": [0.33, 1.08, 1.8, 3.5, 4.8], "RPBE": [0.49, 1.19, 0.6, 2.6, 4.0], "bonds_at_the_saddle": "C–H 1.48 Å", "log10_prefactor": 13.1}, {"step": "CH2CO* → CHCO* + H*", "times": "6", "rev-vdW-DF2": [-0.23, 0.38, 10.8, 11.3, 11.7], "r²SCAN+rVV10": [-0.17, 0.45, 10.1, 10.7, 11.2], "optB88-vdW": [-0.22, 0.42, 10.3, 10.9, 11.4], "RPBE": [-0.35, 0.26, 12.1, 12.4, 12.6], "bonds_at_the_saddle": "C–H 1.43 Å", "log10_prefactor": 14.7}, {"step": "CHCO* → CO* + CH*", "times": "6", "rev-vdW-DF2": [-1.31, 0.41, 9.4, 10.1, 10.6], "r²SCAN+rVV10": [-1.49, 0.37, 9.9, 10.5, 10.9], "optB88-vdW": [-1.3, 0.44, 9.2, 9.9, 10.4], "RPBE": [-1.37, 0.39, 9.6, 10.3, 10.8], "bonds_at_the_saddle": "C–C 1.66 Å", "log10_prefactor": 13.7}, {"step": "CO* → CO(g)", "times": "6", "rev-vdW-DF2": [2.18, 2.18, -6.5, -2.7, 0.0], "r²SCAN+rVV10": [2.43, 2.43, -9.2, -4.8, -1.8], "optB88-vdW": [2.13, 2.13, -6.0, -2.3, 0.4], "RPBE": [1.8, 1.8, -2.5, 0.7, 2.9], "log10_prefactor": 16.5}, {"step": "CH* → C* + H*", "times": "6", "rev-vdW-DF2": [0.47, 1.1, 2.6, 4.5, 5.8], "r²SCAN+rVV10": [0.37, 1.05, 3.2, 4.9, 6.2], "optB88-vdW": [0.5, 1.17, 1.9, 3.9, 5.3], "RPBE": [0.54, 1.17, 1.9, 3.9, 5.3], "bonds_at_the_saddle": "C–H 1.53 Å", "log10_prefactor": 14.2}, {"step": "2 H* → H2*", "times": "21/2", "rev-vdW-DF2": [0.96, 1.01, 4.0, 6.0, 7.3], "r²SCAN+rVV10": [1.18, 1.19, 2.2, 4.4, 6.0], "optB88-vdW": [0.88, 0.95, 4.7, 6.5, 7.8], "RPBE": [0.77, 0.93, 4.9, 6.7, 7.9], "bonds_at_the_saddle": "H–H 0.76 Å", "log10_prefactor": 14.9}, {"step": "H2* → H2(g)", "times": "21/2", "rev-vdW-DF2": [0.05, 0.05, 11.1, 11.0, 11.0], "r²SCAN+rVV10": [0.06, 0.06, 11.0, 10.9, 10.9], "optB88-vdW": [0.06, 0.06, 11.0, 10.9, 10.9], "RPBE": [-0.02, 0.0, 11.8, 11.6, 11.5], "log10_prefactor": 11.4}, {"step": "Ir* → Ir(s)", "reaction_energy_eV": {"rev-vdW-DF2": -1.83, "r²SCAN+rVV10": -1.93, "optB88-vdW": -1.73, "RPBE": -1.72}}]}, "by_thermodynamics": {"about": "Each reactant's most favourable overall reaction by itself or with the film, whatever its rate, among the calculated solids and this network's gases, by rev-vdW-DF2's free energy at 300 °C.", "Ir(acac)3": {"reaction": "Ir(acac)3(g) → Ir(s) + 27/4 C(s) + 3 CO2(g) + 21/4 CH4(g)", "electronic energy, and free energy at 200, 300 and 400 °C with each gas at 1 bar, in eV": {"rev-vdW-DF2": [-4.68, -9.81, -10.78, -11.72], "r²SCAN+rVV10": [-4.52, -9.65, -10.61, -11.55], "optB88-vdW": [-4.56, -9.69, -10.65, -11.59], "RPBE": [-5.51, -10.64, -11.61, -12.55]}, "agreement": "The functionals agree on the sign at 300 °C, where they differ by up to 1.00 eV, or 9% of its mean size."}, "O3": {"reaction": "3/2 Ir(s) + O3(g) → 3/2 IrO2(s)", "electronic energy, and free energy at 200, 300 and 400 °C with each gas at 1 bar, in eV": {"rev-vdW-DF2": [-5.52, -4.38, -4.16, -3.93], "r²SCAN+rVV10": [-6.27, -5.12, -4.9, -4.68], "optB88-vdW": [-5.96, -4.81, -4.59, -4.37], "RPBE": [-4.19, -3.04, -2.82, -2.6]}, "agreement": "The functionals agree on the sign at 300 °C, where they differ by up to 2.08 eV, or 51% of its mean size."}}, "decomposition_in_the_gas": {"method": "Single points in Gaussian bases in our DFT code, on PBE0-D3(BJ) structures, for the single steps that a search with the learned potential OrbMol-v2 found likeliest. Saddles have transition-state theory's rates, and bonds that break without one a ceiling, from rejoining at every collision. The rates are for 10 Pa of the vapour in 100 Pa of N2, and are forward ones alone, so less is lost where the products rejoin. Surfaces, chains and routes of several steps aren't counted, and can be far faster. Against 5 measured rates of silanes' and aluminium alkyls' eliminations at high pressure, the rates were off by a mean factor of 18.1 in ωB97M-V, 19.8 in PBE0-D3(BJ) and 86.0 in r²SCAN-D4. As free-energy barriers, in ωB97M-V, 8 differences between them of over 0.2 eV (0.68 on average) were 29% off, and 100% had the right sign. So ωB97M-V missed our pass mark (tenfold, with differences under 50% off and 85% right in sign). No transition metal's rate was checked, nor the slowing at low pressure. These rates aren't in the simulation.", "Ir(acac)3": {"fastest_at_400_°C": "Ir(acac)3 → Ir(acac)2 + acac", "log10 of a ceiling on the calculated channels' forward rate per second at 200, 300 and 400 °C": {"ωB97M-V": [-12.3, -6.2, -2.0], "PBE0-D3(BJ)": [-11.5, -5.6, -1.4], "r²SCAN-D4": [-12.6, -6.5, -2.2], "ωB97M(2)": [-14.3, -7.9, -3.4]}}, "O3": {"fastest_at_400_°C": "O3 → O2 + O", "log10 of a ceiling on the calculated channels' forward rate per second at 200, 300 and 400 °C": {"ωB97M-V": [0.5, 1.8, 2.7], "PBE0-D3(BJ)": [0.5, 1.8, 2.7], "r²SCAN-D4": [-1.4, 0.2, 1.4], "ωB97M(2)": [0.3, 1.6, 2.5], "CCSD(T)": [-1.6, 0.1, 1.3]}}}}, "simulated_growth": {"about": "Simulated every 25 °C. Growth is the metal's atoms a nm² in the last cycle, and counts from 0.15. It's unlimited, as in chemical vapour deposition, if it's over 30 or if a dose of the precursor by itself still deposits over a quarter as much after 200 to 1,900 s of it, on the shared steps, which lack any traps or routes that this cycle's add. That deposit may then still be changing, by tenfold or more. What one reactant deposits otherwise is named at about that share, and etching is a net loss of the metal. Such rates assume an endless supply of gas. Self-limited growth needn't be saturated, since the cycle may clear the residues that stop a reactant by itself. A window is where growth is self-limited, the metal's share of the deposit is within 9 at.% of the film's, the precursor doesn't go on depositing with its residues, and no foreign solid is named. One is named only if it's favoured at the end of every dose (in unlimited growth, of the precursor's), among the elements and the incomplete set of compounds, nearly all binary, that were calculated. The face also has to hold over one atom a nm² of each of its foreign elements, even if only in whole ligands, so a solid may be favoured within a window too. Of several, the one that gains most for each of its atoms is named, though another may be more stable. All four functionals put every checked deposition from a halide, a carbonyl or RuO4 too far uphill, by about half of its enthalpy's mean size, so a lack of growth, or etching, may be false even where they agree.", "doubt": "The precursor's carbon has no sink in the model's main runs, so any that stays shuts the face, and limits the growth by assumption. A lack of deposition by the precursor alone, or a window's upper end, is therefore no sign that it's stable. In the other limit, if its carbon can also become graphite with no barrier, which may be too easy, the precursor alone first goes on depositing at 225 °C in rev-vdW-DF2. Only bare C atoms and chains become graphite, so any other fragments can jam the face, and delay that by over 100 K. IrO2 or IrO3 leaves as fast as its vapour pressure in the model allows at 325 to 350 and 425 to 650 °C in rev-vdW-DF2; 500 to 650 °C in r²SCAN+rVV10; 325 to 650 °C in optB88-vdW. That rate is an upper bound, and the pressure can be several powers of ten off, so any etching, onset or end of growth there is unsure. Up to 400 °C the film is etched as IrO3 in only some functionals (400 °C in rev-vdW-DF2; 400 °C in optB88-vdW; 50 to 400 °C in RPBE), so that may be their error. At 50 °C that gas's vapour pressure is about 1e-21 Pa in rev-vdW-DF2, 1e-30 Pa in r²SCAN+rVV10, 1e-22 Pa in optB88-vdW and 1e2 Pa in RPBE. Near or below the simulated amounts of O*, DFT's layers rebuild the face or react, so their saturation is unsure, and a real face may go on reacting. Whether rev-vdW-DF2 has a window rests on which adsorbates are assumed to crowd each other.", "rev-vdW-DF2": {"outcomes": {"50 to 125 °C": "no growth of Ir, with solid IrO2 favoured", "150 °C": "self-limited growth, with solid IrO2 favoured", "175 to 375 °C": "self-limited growth", "400 to 650 °C": "etching"}, "°C": [100, 150, 200, 250, 300, 350, 400], "Ir in a cycle": [0, 0.33, 0.95, 0.86, 0.73, 0.44, -1.2], "Ir from the precursor alone, with no sink for its carbon": [0, 0, 0, 0, 0, 0, 0], "Ir from the precursor alone, if its residues can form solids, and its carbon graphite, with no barrier": [0, 0, 0.04, 0.46, 3.3, 21, 100], "C left in broken ligands by its first dose": [14, 13, 11, 7.3, 5.6, 4.8, 4.3], "at_125_°C_where_the_cycles_give_no_growth": {"left_on_each_nm2": {"O*": 15, "IrO(acac)*": 2.4, "CH3C(O)O*": 1.2}}}, "r²SCAN+rVV10": {"outcomes": {"50 to 100 °C": "no growth of Ir, with solid IrO2 favoured", "125 to 200 °C": "self-limited growth, with solid IrO2 favoured", "225 to 525 °C": "self-limited growth", "550 °C": "no growth of Ir", "575 to 650 °C": "etching"}, "°C": [100, 150, 200, 250, 300, 350, 400], "Ir in a cycle": [0, 0.97, 0.97, 0.96, 0.99, 1.0, 0.9], "Ir from the precursor alone, with no sink for its carbon": [0, 0, 0, 0, 0, 0, 0], "Ir from the precursor alone, if its residues can form solids, and its carbon graphite, with no barrier": [0, 0, 0.011, 0.15, 1.3, 10, 66], "C left in broken ligands by its first dose": [14, 14, 11, 8.3, 7.1, 7.4, 6.6], "at_100_°C_where_the_cycles_give_no_growth": {"left_on_each_nm2": {"O*": 16, "CH3C(O)O*": 2.3, "IrO(acac)*": 1.9}}}, "optB88-vdW": {"outcomes": {"50 to 175 °C": "no growth of Ir, with solid IrO2 favoured", "200 to 350 °C": "self-limited growth", "375 °C": "no growth of Ir", "400 to 650 °C": "etching"}, "°C": [100, 150, 200, 250, 300, 350, 400], "Ir in a cycle": [0, 0, 0.52, 0.86, 0.82, 0.57, -1.4], "Ir from the precursor alone, with no sink for its carbon": [0, 0, 0, 0, 0, 0, 0], "Ir from the precursor alone, if its residues can form solids, and its carbon graphite, with no barrier": [0, 0, 0.055, 0.58, 4.2, 26, 120], "C left in broken ligands by its first dose": [14, 13, 12, 9.1, 7.1, 5.4, 4.2], "at_175_°C_where_the_cycles_give_no_growth": {"left_on_each_nm2": {"O*": 7.7, "IrO(acac)*": 2.8, "IrO3*": 1.9, "CH3C(O)O*": 0.22}, "most_limiting_step": "None was confirmed. Making 2 O* → O2* ten times faster both ways raises the growth a few cycles later from -0.0016 to 0.0063, the most of 32 tried that pile up no residue, but that gain fades. Over the last 20 of 200 more cycles the mean growth is -2e-05 with that haste, and -0.0008 without. No other step was followed so long."}}, "RPBE": {"outcomes": {"50 °C": "etching, with solid IrO2 favoured", "75 to 650 °C": "etching"}, "°C": [100, 150, 200, 250, 300, 350, 400], "Ir in a cycle": [-1.6, -6200000, -5800000, -5500000, -5300000, -5100000, -4900000], "Ir from the precursor alone, with no sink for its carbon": [0, 0, 0, 0, 0, 0, 0], "Ir from the precursor alone, if its residues can form solids, and its carbon graphite, with no barrier": [0, 0, 0, 0, 0, 0, 0], "C left in broken ligands by its first dose": [0, 0, 0, 0, 0, 0, 0]}, "rev-vdW-DF2, if every adsorbate crowds every other": {"50 to 325 °C": "no growth of Ir, with solid IrO2 favoured", "350 °C": "etching, with solid IrO2 favoured", "375 to 650 °C": "etching"}}, "one_simulated_cycle": {"about": "Cycle 3 of rev-vdW-DF2's simulation at 275 °C, on each nm². Only the largest amounts are given.", "doses": [{"dose": "Ir(acac)3", "gases_given_off_less_taken_up": {"CO2(g)": 6.0, "H2(g)": 3.4, "H2O(g)": 2.6, "Ir(acac)3(g)": -0.79, "CO(g)": 0.085}, "left_after_its_purge": {"CH*": 4.5, "C*": 1.3, "O*": 0.57}}, {"dose": "O3", "gases_given_off_less_taken_up": {"O2(g)": 2000000, "O3(g)": -1300000, "CO2(g)": 5.8, "H2O(g)": 2.2, "H2(g)": 0.014}, "left_after_its_purge": {"O*": 10}}]}, "simulated_window_up_to_400_°C": {"rev-vdW-DF2": "175 to 375 °C", "r²SCAN+rVV10": "225 to 400 °C", "optB88-vdW": "200 to 350 °C", "RPBE": "none", "agreement": "The functionals disagree on whether there is one.", "rev-vdW-DF2, if every adsorbate crowds every other": "none", "rev-vdW-DF2, if the steps whose tops weren't found have no barrier": "175 to 375 °C", "what the precursor's own deposition leaves of each window if its carbon can also become graphite with no barrier": {"rev-vdW-DF2": "175 to 225 °C", "r²SCAN+rVV10": "225 to 250 °C", "optB88-vdW": "200 to 225 °C"}, "caveat": "Within rev-vdW-DF2's window, a long dose of the precursor by itself favours solid C. It might go on decomposing on that solid, which the model can't show, so a real window may end far lower.", "solids_within_a_cycle": "At 275 °C rev-vdW-DF2 favours solid C after Ir(acac)3, by 0.81 eV an atom; and IrO2 after O3, by 1.02 eV an atom. The model keeps such atoms on top, for another dose to remove, so a real film may be less pure, or that solid.", "self-limited growth, without the window's other conditions": {"rev-vdW-DF2": "150 to 375 °C", "r²SCAN+rVV10": "125 to 400 °C", "optB88-vdW": "200 to 350 °C", "RPBE": "none"}}}